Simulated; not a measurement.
{"formula": "Cd4PoSe3", "space_group": "Pmm2", "property": "Bader charges", "method": {"name": "r²SCAN+rVV10, with Bader's analysis of the density", "program": "our DFT code", "known_error": "In our tests on over 100 crystals, our DFT code's and VASP's mean charges of an element differed by 0.01 e in the median, and by about 0.3 e at most, in perchlorates, where our DFT code's match a calculation with all the electrons."}, "notes": ["Sites are numbered by element in the order of the structure's list, and are given only where an element's atoms differ by 0.05 e or more.", "A Bader charge is not an oxidation state: in a salt it's usually smaller, and in an alloy it also counts how the atoms share the space.", "Our own script averages the atoms' charges, and gives any maximum of the density on a bond between two like atoms of a non-metal or metalloid to those atoms.", "The values leave out spin–orbit coupling.", "The remaining notes are on the crystal's structure and ground state.", "Nearly all the compounds of Po from which the hull is built are copies of like elements' compounds, so a missing competing phase is likelier than usual.", "Without spin–orbit coupling, the gap in r²SCAN+rVV10 of a compound of Pb, Bi or Po can be far wider than the real one, as it is in PbTe and Bi₂Te₃.", "With spin–orbit coupling a gap in r²SCAN+rVV10 is usually too narrow, so it needn't be nearer the real one than the gap without."], "values": {"mean_charges_e": {"Cd": 0.73, "Po": -0.51, "Se": -0.81}, "charges_of_unlike_sites_e": {"Cd1": 0.65, "Cd2": 0.82, "Cd3": 0.73}, "mean_basin_volumes_Å3": {"Cd": 23.2, "Po": 45.7, "Se": 35.1}}, "structure": {"cell": {"a": 4.418, "b": 8.854, "c": 6.231}, "sites": [["Cd", "1a", 0, 0, 0], ["Cd", "1b", 0, 0.5, 0.0537], ["Cd", "2h", 0.5, 0.2671, 0.5541], ["Po", "1c", 0.5, 0, 0.2926], ["Se", "1d", 0.5, 0.5, 0.2895], ["Se", "2g", 0, 0.2619, 0.7917]], "relaxed_in": "r²SCAN+rVV10", "starting_structure": "a guess, made by putting other elements into another crystal's structure, with its cell estimated from like compounds, by learned potentials and a fit to DFT's volumes"}, "ground_state": {"method": "r²SCAN+rVV10", "program": "our DFT code", "energy_above_hull_meV_per_atom": 17, "magnetic_order": "none"}, "run_times": {"this_property": ["Our DFT code, r²SCAN+rVV10 single point with Bader charges (8 atoms, 144 k-points): 61 s on 4 vCPUs (Intel Xeon)."]}}